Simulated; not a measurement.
{"formula": "Ba4AuGa", "space_group": "C2/c", "property": "relaxed structure and formation energy", "method": {"name": "r²SCAN", "program": "dft", "known_error": "On alloys and other crystals with few anions or none in our tests, it missed measured formation enthalpies by 0.05 eV per atom and volumes by 1.5% on average. Its competing phases and elements may have used any of our builds. Put on one zero, their energies agreed within 0.13 meV per atom in nine of ten, but about one magnetic run in fifty ended in another state."}, "notes": ["A learned potential took the relaxation's first steps, and DFT finished it. No distortion of lower symmetry was looked for, except any that an order of spins or orbitals brings, so the crystal may be unstable against one.", "The values with spin–orbit coupling rest on a further run, with no atom moved and the spins started along c. All the others leave it out.", "The hull is built from a list of measured and predicted phases of these elements, in the same method. Most of those were relaxed by a learned potential and then loosely by DFT, which in a few left the potential's cell as it was.", "In our tests the cohesive energies of 22 transition metals missed by 0.4 eV per atom on average, and a compound carries its elements' errors in proportion.", "The states at the Fermi level are averaged over about 0.1 eV.", "A label such as Ba1 counts that element's sites, in the structure's order.", "The formation energy is relative to bcc Ba, fcc Au and α-Ga.", "r²SCAN can give a metal moments that are too large, or that the real one lacks, and can choose the wrong order."], "caution": "Some of these results are doubtful; see the notes after them.", "values": {"formation_energy_eV_per_atom": -0.404, "energy_above_hull_meV_per_atom": 52, "cohesive_energy_eV_per_atom": 2.81, "band_gap_eV": 0.0, "states_at_fermi_level_per_eV_per_atom": 0.8, "unenhanced_sommerfeld_coefficient_mJ_per_K2_per_mol_of_atoms": 1.89, "density_g_per_cm3": 5.18, "volume_Å3_per_atom": 43.58, "magnetic_order": "ferromagnetic", "kind_of_order_is_decided_in_this_method": false, "net_moment_μB_per_formula_unit": 0.1, "formation_energy_with_spin_orbit_eV_per_atom": -0.406, "band_gap_with_spin_orbit_eV": 0.0, "dimensions_of_bonding": 3, "is_polar": false, "nearest_neighbours_Å": {"Ba–Au": 3.29, "Ba–Ga": 3.5}, "neighbours": {"Ba1": "2 Ga at 3.51 and 3.58 Å, 2 Au at 3.58 and 3.67 Å and 5 Ba at 3.97 to 4.36 Å", "Ba2": "2 Au at 3.29 and 3.37 Å, 2 Ga at 3.50 and 3.56 Å and 7 Ba at 3.97 to 4.26 Å", "Au": "8 Ba at 3.29 to 3.67 Å", "Ga": "8 Ba at 3.50 to 3.58 Å"}, "shortest_distances_of_other_pairs_Å": {"Au–Au": 3.93}, "lowest_mixture_of_other_formulas": [{"formula": "Ba3Au", "space_group": "P6_322", "share_of_atoms": 0.571, "formation_energy_eV_per_atom": -0.436, "structure_is_from": "our own calculations"}, {"formula": "Ba8Ga7", "space_group": "P2_13", "share_of_atoms": 0.357, "formation_energy_eV_per_atom": -0.468, "structure_is_from": "the Materials Project"}, {"formula": "Ba2Au", "space_group": "Fd-3m", "share_of_atoms": 0.071, "formation_energy_eV_per_atom": -0.562, "structure_is_from": "Alexandria"}], "energy_above_that_mixture_meV_per_atom": 52}, "structure": {"cell": {"a": 10.691, "b": 15.518, "c": 7.854, "beta": 126.62}, "sites": [["Ba", "8f", 0.1245, 0.1839, 0.0928], ["Ba", "8f", 0.2013, 0.4469, 0.267], ["Au", "4e", 0, -0.0007, 0.25], ["Ga", "4e", 0, 0.6334, 0.25]], "relaxed_in": "r²SCAN", "before_relaxation": {"source": "a calculated one from the Alexandria database", "space_group": "C2/c", "cell": {"a": 10.776, "b": 15.55, "c": 7.877, "beta": 126.15}, "sites": [["Ba", "8f", 0.1259, 0.1822, 0.0944], ["Ba", "8f", 0.197, 0.4457, 0.2617], ["Au", "4e", 0, 0.0013, 0.25], ["Ga", "4e", 0, 0.6345, 0.25]]}}, "notes_on_the_results": {"notes": ["Another structure of this formula, one from Alexandria in space group P4/mmm, lies 27 meV per atom below the crystal. That structure has a formation energy of −0.432 eV per atom and 43.2 Å³ per atom, and is listed with 6 atoms in its primitive cell. On its own mesh of k-points, that structure's gap is zero in r²SCAN.", "The magnetic order is undecided, since no order with opposed spins was tried.", "Its states at the Fermi level have no value with spin–orbit coupling, since the ground state and the further runs with it and without it don't all have the same net moment, which may or may not be the coupling's doing."]}, "run_times": {"relaxation_and_ground_state": ["The learned potential PET-MAD, first guess at the structure, which DFT may not use (12 atoms): 16 s on 4 vCPUs (AMD EPYC).", "r²SCAN single point, 2 runs (12 atoms): 18 s (60 k-points, light settings) and 45 s (3×3×3 k-mesh, spin-polarised) on 4 vCPUs (Intel Xeon).", "r²SCAN single point, 2 runs (12 atoms, 60 k-points, spin-polarised, light settings): 43 to 52 s each on 16 vCPUs (Intel Xeon).", "r²SCAN relaxation, 4 runs (12 atoms): from 35 s (80 k-points, 6 steps) to 3.3 min (168 k-points, spin-polarised, 5 steps) on 16 vCPUs, summing to 6.0 min.", "r²SCAN single point with band energies, 2 runs (12 atoms, 168 k-points, bands at 164 k-points, spin-polarised): 2.3 to 4.2 min each on 16 vCPUs (Intel Xeon).", "r²SCAN single point with band energies (12 atoms, 168 k-points, bands at 164 k-points, spin-polarised): 7.6 min on 16 vCPUs (Intel Xeon).", "r²SCAN single point with band energies (12 atoms, 168 k-points, bands at 164 k-points, spin-polarised): 5.7 min on 32 vCPUs (Intel Xeon).", "r²SCAN single point with density of states, 2 runs (12 atoms, 36 k-points, 288-point k-mesh for the density of states, spin-polarised): 53 to 91 s each on 16 vCPUs (Intel Xeon).", "r²SCAN+SOC single point with density of states (12 atoms, 36 k-points, 288-point k-mesh for the density of states): 5.0 min on 16 vCPUs (Intel Xeon).", "Together these used 11 vCPU-hours."]}}